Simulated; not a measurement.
{"formula": "ThB4", "space_group": "P4/mbm", "property": "Seebeck coefficient against doping and temperature", "of": {"carriers": "electrons"}, "method": {"name": "Boltzmann equation at a constant relaxation time, on r²SCAN's bands with spin–orbit coupling", "program": "The DFT code and BoltzTraP2 26.3.1", "known_error": "In our tests on six undoped semimetals at 300 K, it had the wrong sign in four, and missed the measured coefficients by 9 to 177 μV/K. In later tests with the DFT code on ScAs and WSi₂, whose bands overlap by over 1 eV, it had the right signs, and missed their small coefficients by up to 7 μV/K. Our only test on a doped crystal whose bands overlap by over 0.1 eV in r²SCAN was Cu₃SbSe₄, which is really a semiconductor, and there it missed measured coefficients by up to 340 μV/K."}, "notes": ["Each mass is that of one parabolic band with as many electrons and the same conductivity or Seebeck coefficient. Those are of the electrons alone, and count the undoped crystal's own among them. The Seebeck mass is null where no such band was found.", "The values without an axis are for grains of all orientations side by side.", "While one sign of carrier conducts, the coefficient depends on how the relaxation time changes with energy, and not on its length. The second set of values has scattering in proportion to the density of states, which in doped crystals missed measurements by more, nearly always falling short, and sometimes had the wrong sign. Among undoped semimetals it had the measured sign in CoSi, NbP, NbAs, TaAs and ScAs, but on r²SCAN's bands not in Fe₂VAl.", "Doping only moves the Fermi level in the static crystal's bands, which is crude at 10²¹ per cm³. Phonon drag and polarons are left out, and whether the crystal can be so doped or so heated isn't calculated."], "caution": "Some of these results are doubtful; see the notes after them.", "values": {"seebeck_coefficient_microvolt_per_K": null}, "structure": {"cell": {"a": 7.26, "c": 4.122}, "sites": [["Th", "4g", 0.1853, 0.6853, 0], ["B", "4e", 0, 0, 0.2009], ["B", "4h", 0.4098, 0.9098, 0.5], ["B", "8j", 0.039, 0.1745, 0.5]], "relaxed_in": "r²SCAN", "starting_structure": "a measured one from the Crystallography Open Database"}, "ground_state": {"method": "r²SCAN", "program": "dft", "energy_above_hull_meV_per_atom": 0, "magnetic_order": "none"}, "notes_on_the_results": {"notes": ["The interpolation misses further points by about 25 meV, which is more than our check allows. So the figures are only a guide, and aren't counted as this crystal's values.", "The undoped crystal's own electrons and holes change the coefficient by 10 μV/K or more up to 10²¹ per cm³ at 300 K, up to 10²¹ at 600 K and up to 10²¹ at 900 K, and the second set's often at heavier doping and lower temperature too. Those values, of which some even have their sign reversed, hang on the overlap, and on giving electrons and holes the same relaxation time. r²SCAN can close a real gap.", "The bands have an overlap of 1.61 eV, against an overlap of 1.45 eV without spin–orbit coupling. A narrow gap or an overlap can change much with the method, and these results with it. r²SCAN puts empty f bands too low and filled ones too high, so these results would be unreliable if the narrow f bands of Th lay near a band edge, which this calculation doesn't tell.", "Within 0.3 eV of their bottom, the conduction bands have minima at a point near k = (0, 0, 0.27) (2 valleys), at a point near k = (0.3, 0.3, 0.11) (8 valleys, 0.07 eV higher), at a point near k = (0.5, 0.23, 0) (4 valleys, shared by 2 bands, 0.15 eV higher), at a point near k = (0.47, 0, 0.12) (8 valleys, 0.16 eV higher) and further off at other points. Here k is in the reciprocal axes of the conventional cell. Valleys with a barrier of under 15 meV between them count as one.", "BoltzTraP2 interpolated the bands from 714 k-points that symmetry leaves distinct, and misses further points in and around the overlap by about 25 meV.", "If the real crystal has a gap, even HSE06 may leave it too narrow or closed, since the structure was relaxed without one, which can move the bonds that set it.", "The undoped values hang on the overlap, and the coefficient above all on the assumption that electrons and holes have the same relaxation time.", "No doping that was calculated gives the coefficient the carriers' own sign, so they have no power factor."]}, "run_times": {"this_property": ["r²SCAN+SOC single point with band energies, 4 runs (20 atoms, 224 k-points): from 23 s (bands at 30 k-points) to 59 s (bands at 250 k-points) on 16 vCPUs (AMD EPYC), summing to 3.1 min.", "BoltzTraP2, band interpolation and Boltzmann transport (20 atoms, 15 bands, 714 irreducible k-points): 29 s on 4 vCPUs (AMD EPYC).", "BoltzTraP2, band interpolation and search for valleys (20 atoms, 15 bands, 714 irreducible k-points): 22 s on 4 vCPUs (AMD EPYC).", "Together these used 53 vCPU-minutes."]}}